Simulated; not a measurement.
{"formula": "YTiN2", "space_group": "R-3m", "property": "relaxed structure and formation energy", "method": {"name": "r²SCAN", "program": "dft", "known_error": "On compounds other than oxides and halides in our tests, it missed measured formation enthalpies by 0.06 eV per atom and volumes by 1.6% on average. Its competing phases and elements may have used any of our builds. Put on one zero, their energies agreed within 0.13 meV per atom in nine of ten, but about one magnetic run in fifty ended in another state."}, "notes": ["A learned potential took the relaxation's first steps, and DFT finished it. No distortion of lower symmetry was looked for, except any that an order of spins or orbitals brings, so the crystal may be unstable against one.", "The hull is built from a list of measured and predicted phases of these elements, in the same method. Most of those were relaxed by a learned potential and then loosely by DFT, which in a few left the potential's cell as it was.", "In our tests the cohesive energies of 22 transition metals missed by 0.4 eV per atom on average, and a compound carries its elements' errors in proportion.", "The states at the Fermi level are averaged over about 0.1 eV.", "The formation energy is relative to hcp Y (ferromagnetic in r²SCAN, unlike the real metal; the moments lower that metal by about 40 meV per Y atom), ω-Ti (lower in r²SCAN than its usual form) and N₂ molecules.", "Our list of phases has no other structure of this formula, so none was compared."], "structure": {"cell": {"a": 3.196, "c": 15.905}, "sites": [["Y", "3a", 0, 0, 0], ["Ti", "3b", 0, 0, 0.5], ["N", "6c", 0, 0, 0.2393]], "relaxed_in": "r²SCAN", "before_relaxation": {"source": "a calculated one from the Alexandria database", "space_group": "R-3m", "cell": {"a": 3.215, "c": 15.975}, "sites": [["Y", "3a", 0, 0, 0], ["Ti", "3b", 0, 0, 0.5], ["N", "6c", 0, 0, 0.2392]]}}, "values": {"formation_energy_eV_per_atom": -1.831, "energy_above_hull_meV_per_atom": 120, "cohesive_energy_eV_per_atom": 6.43, "band_gap_eV": 0.0, "states_at_fermi_level_per_eV_per_atom": 0.33, "unenhanced_sommerfeld_coefficient_mJ_per_K2_per_mol_of_atoms": 0.77, "density_g_per_cm3": 5.83, "volume_Å3_per_atom": 11.72, "magnetic_order": "none", "dimensions_of_bonding": 3, "is_polar": false, "nearest_neighbours_Å": {"Ti–N": 2.18, "Y–N": 2.38}, "neighbours": {"Y": "6 N at 2.38 Å, 6 Y at 3.20 Å and 6 Ti at 3.23 Å [YN₆ octahedron, angles 85 to 95°]", "Ti": "6 N at 2.18 Å, 6 Ti at 3.20 Å and 6 Y at 3.23 Å [TiN₆ octahedron, angles 86 to 94°]", "N": "3 Ti at 2.18 Å and 3 Y at 2.38 Å"}, "lowest_mixture_of_other_formulas": [{"formula": "TiN", "space_group": "Fm-3m", "share_of_atoms": 0.5, "formation_energy_eV_per_atom": -1.943, "structure_is_from": "the Materials Project"}, {"formula": "YN", "space_group": "Fm-3m", "share_of_atoms": 0.5, "formation_energy_eV_per_atom": -1.959, "structure_is_from": "the Materials Project"}], "energy_above_that_mixture_meV_per_atom": 120}, "notes_on_the_results": {"notes": ["Through its 6 N, Y shares edges with 6 Y and 6 Ti, and corners with 6 Ti. Through its 6 N, Ti shares edges with 6 Y and 6 Ti, and corners with 6 Y.", "No lower state came from starting with parallel or opposed spins."]}, "run_times": {"relaxation_and_ground_state": ["The learned potential PET-MAD, first guess at the structure, which DFT may not use (4 atoms): 11 s on 4 vCPUs (AMD EPYC).", "r²SCAN single point, 6 runs: from 6 s (4 atoms, 864 k-points, light settings) to 10 s (8 atoms, 432 k-points, spin-polarised, light settings) on 4 vCPUs (AMD EPYC), summing to 45 s.", "r²SCAN single point, 2 runs (8 atoms, 432 k-points, spin-polarised, light settings): 7 s each on 16 vCPUs (AMD EPYC).", "r²SCAN relaxation (4 atoms, 864 k-points, 6 steps): 12 s on 4 vCPUs (AMD EPYC).", "r²SCAN relaxation (4 atoms, 5,324 k-points, 4 steps): 9 s on 16 vCPUs (AMD EPYC).", "r²SCAN single point with band energies (4 atoms, 864 k-points, bands at 522 k-points): 11 s on 4 vCPUs (AMD EPYC).", "Together these used 11 vCPU-minutes."]}}